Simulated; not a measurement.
{"formula": "Sm2MnTiO6", "space_group": "P2_1/c", "property": "effective masses", "method": {"name": "r²SCAN+U without spin–orbit coupling or phonons, as the bare bands' conductivity masses, averaged over each edge's carriers at 300 K", "program": "Our DFT code and BoltzTraP2 26.3.1"}, "notes": ["A carrier's mass is the harmonic mean over directions.", "The distance to the next band is the least at one k-point, among the states within 0.1 eV of the edge.", "Real 4f levels, which are left out, can lie within the gap, and then take the place of a band edge.", "The moments are held in their order, which a real crystal may have lost at 300 K. Another order, even of nearly the same energy, can halve or double a heavy mass.", "Values are capped at 50 mₑ. A heavier mass is only rough, and the interpolation's noise can make it far too light.", "These masses can depend strongly on the U, and with the same U two codes differed by a quarter in one of our tests. Real carriers in such a crystal may hop as small polarons, which are left out.", "The remaining notes are on the crystal's structure and ground state.", "Sm is calculated as trivalent, with its 4f electrons held in the core, so their moment and levels are left out. Its PAW file is pslibrary's, regenerated with an added f projector that was set by agreement with VASP.", "Sm's empty 4f level may really lie below the conduction band, and narrow the gap.", "In our tests on oxides of divalent Mn or Ni, the gap in r²SCAN with a U was mostly too narrow, by up to 1.8 eV.", "r²SCAN+U can choose the wrong magnetic order, or give one to a crystal that really has none."], "caution": "Some of these results are doubtful; see the notes after them.", "structure": {"cell": {"a": 5.429, "b": 5.737, "c": 9.486, "beta": 124.56}, "sites": [["Sm", "4e", 0.2307, 0.0645, 0.7482], ["Mn", "2a", 0, 0, 0], ["Ti", "2d", 0.5, 0, 0.5], ["O", "4e", 0.1539, 0.1846, 0.447], ["O", "4e", 0.2577, 0.7108, 0.4389], ["O", "4e", 0.3722, 0.0416, 0.2617]], "relaxed_in": "r²SCAN+U (U = 1.7 eV on Mn and 1.4 eV on Ti)", "starting_structure": "a measured one from the Crystallography Open Database"}, "values": {"electron_mass_mₑ": 2.7, "electron_masses_by_direction_mₑ": {"along b": 1.6, "at 19° from c": 3.4, "at 19° from the normal to the bc plane": 4.8}, "electron_density_of_states_mass_mₑ": 2.4, "effective_density_of_conduction_states_at_300_K_per_cm3": 9.1e+19, "distance_to_the_next_conduction_band_of_its_spin_eV": 0.08, "hole_mass_mₑ": 3.5, "hole_masses_by_direction_mₑ": {"normal to the ab plane": 1.2, "along a": 24, "along b": "over 50"}, "hole_density_of_states_mass_mₑ": 9.0, "effective_density_of_valence_states_at_300_K_per_cm3": 6.8e+20, "distance_to_the_next_valence_band_of_its_spin_eV": 0.0}, "ground_state": {"method": "r²SCAN+U", "program": "our DFT code", "energy_above_hull_meV_per_atom": 0, "magnetic_order_without_4f_moments": "antiferromagnetic"}, "notes_on_the_results": {"notes": ["Holes: 1.24 mₑ normal to the ab plane, 23.6 along a and 330 along b, with a harmonic mean of 3.51. Their density-of-states mass, with all bands and valleys, is 9.02 mₑ. At the edge's own wavevector, the next band of its spin lies 0.07 eV lower. Among the states within 0.1 eV of the edge, that vertical distance falls to zero.", "The magnetic cell is twice as large as the crystal's primitive cell. That folds the bands, so the next band can be the same one, brought from another wavevector."], "on_the_method": {"known_error": "We have no test on magnets or on bands as narrow as its holes', whose masses depend strongly on the functional and the U, and whose real carriers often hop as small polarons."}}, "run_times": {"this_property": ["Our DFT code, r²SCAN+U single point with band energies, 9 runs (40 atoms, 96 k-points, spin-polarised): from 59 s (bands at 1 k-point) to 6.3 min (bands at 261 k-points) on 16 vCPUs (AMD EPYC), summing to 36 min.", "BoltzTraP2, band interpolation and Boltzmann transport (40 atoms, 30 bands, 623 irreducible k-points): 30 s on 4 vCPUs (AMD EPYC).", "Together these used 9.6 vCPU-hours."]}}